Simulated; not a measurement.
{"reaction": "Lu(OMe)3 → LuH(OMe)2 + HCHO", "what": "β-Hydride elimination from OMe in trimethoxolutetium, in the gas", "ligands": {"OMe": "methoxo"}, "about": "Each species is calculated as one uncharged molecule in vacuum, in its lowest form found, whatever its form in a real solid, liquid or vapour. Molecules are chosen to fill series, and some have never been made.", "series": ["β-Hydride elimination from OMe in M(OMe)3, in the gas", "β-Hydride elimination from X in LuX3, in the gas"], "method": {"program": "The DFT code, in Gaussian basis sets, with all electrons and scalar relativity (X2C).", "structures": "Shapes, conformers and spins were searched with the learned potential OrbMol-v2. The lowest few of each spin were then relaxed in PBE0-D3(BJ), which also gave the harmonic vibrations. That used x2c-TZVPPall on C and H, and the energies' basis on other atoms.", "energies": "Single points on those structures, each with a search for lower electronic states, in x2c-TZVPPall (quadruple zeta from K on) with added diffuse functions, and with no counterpoise correction. Open shells are unrestricted, and so is a singlet where that lowers it. Each species has the spin that is lowest in ωB97M-V, which is the main method. ωB97M(2) is a double hybrid.", "CCSD(T)": "On restricted Hartree–Fock orbitals, in x2c-TZVPPall, plus MP2's change on going to x2c-QZVPPall with added diffuse functions. Hf to Hg instead have cc-pwCVTZ-PP and cc-pwCVQZ-PP, with core potentials. The valence is correlated, with any shells just under it, and the rest is frozen. It isn't extrapolated to a complete basis.", "thermal_terms": "An ideal gas at 1 bar, of rigid rotors with PBE0-D3(BJ)'s unscaled harmonic vibrations. The entropy of modes under about 100 cm⁻¹ is damped by Grimme's formula. Only one conformer counts, so entropies and free energies of floppy molecules are rough. All the methods share these terms, and the spin–orbit shift.", "charges_and_bond_orders": "Intrinsic charges and spin populations come from the DFT code's own form of intrinsic atomic orbitals, and bond orders are Wiberg–Mayer indices in similar orbitals.", "spin_orbit_coupling": "Its shift is that of self-consistent two-component PBE0, in a triple-zeta basis with spin–orbit core potentials on heavy atoms. A light degenerate radical has its first-order lowering instead, and a free F, Cl or Br atom has its hydride's shift plus that lowering (an atom's from the DFT code's built-in PBE atom)."}, "check_against_measurements": "This kind of step is unchecked, as the check had no such case. On 16 measured enthalpies of reductive elimination (of H2, CH4, SiH4 or a halogen, mostly from groups 13 and 14), ωB97M-V is off by a mean of 11 kJ/mol (3.7%), and passes the marks that were set beforehand.", "check_of_the_search": "Of 139 random reactions that were searched again, with 2.5 times the effort and other random starts, 0 of 263 species and 2 of 32 saddles came out over 4 kJ/mol lower. The largest fall in a barrier was 41 kJ/mol (13%). The reaction enthalpies moved by a mean of 0.1 kJ/mol (0.04%). That leaves out 1 whose repeat hadn't ended.", "products_less_reactants": {"enthalpy_at_298_K_kJ_per_mol": {"ωB97M-V": 248.9, "PBE0-D3(BJ)": 259.9, "r²SCAN-D4": 262.5, "ωB97M(2)": 250.8, "CCSD(T)": 251.2}, "agreement": "The 5 values agree on its sign. They span 14 kJ/mol, or 5% of ωB97M-V's.", "its_parts_kJ_per_mol": {"ωB97M-V electronic energy": 272.7, "spin–orbit shift": -0.6, "PBE0-D3(BJ) zero-point energy": -24.7, "heating to 298 K": 1.5}, "PBE0-D3(BJ)_entropy_at_298_K_J_per_mol_K": 162, "ωB97M-V_Gibbs_energy_at_1_bar_kJ_per_mol": {"298 K": 201, "500 K": 165, "700 K": 129}, "D3(BJ)_dispersion's_part_of_PBE0's_value_kJ_per_mol": 4.3}, "barrier": {"path": "One step, in the reactant's spin, in which a hydrogen moves from the ligand's β carbon to the centre, through a four-membered ring. No other mechanism was searched, and one may be faster.", "search": "It's the lowest found in 32 tries with the learned potential OrbMol-v2, refined in PBE0-D3(BJ). It was followed downhill to both sides in PBE0-D3(BJ) too.", "check_against_measurements": "This reaction counts as unchecked, as the check had too few cases like it. A check on 9 measured activation energies (of β-hydride elimination from alkyls of B, Al and Ga, and of the decay of SiH4, Si2H6 and GeH4) missed its marks, as only 5 gave a saddle in PBE0. With ωB97M-V added for such saddles, 9 of the same cases give one, and ωB97M-V is off by a mean of 10 kJ/mol (6.3%), and most on Si2H6, whose saddle lies under its products. Its changes between like molecules are 83% off, and too few are clear for a verdict.", "notes": ["In enthalpy the saddle lies below the separate products, so parting those takes more than this barrier."], "from_the_separate_reactants_to_the_saddle_without_tunnelling": {"enthalpy_at_298_K_kJ_per_mol": {"ωB97M-V": 163.3, "PBE0-D3(BJ)": 173.3, "r²SCAN-D4": 166.2, "ωB97M(2)": 163.1, "CCSD(T)": 164.4}, "agreement": "The 5 values agree on its sign. They span 10 kJ/mol, or 6% of ωB97M-V's.", "its_parts_kJ_per_mol": {"ωB97M-V electronic energy": 182.7, "spin–orbit shift": -0.2, "PBE0-D3(BJ) zero-point energy": -18.1, "heating to 298 K": -1.2}, "PBE0-D3(BJ)_entropy_at_298_K_J_per_mol_K": 1, "ωB97M-V_Gibbs_energy_at_1_bar_kJ_per_mol": {"298 K": 163, "500 K": 162, "700 K": 160}, "D3(BJ)_dispersion's_part_of_PBE0's_value_kJ_per_mol": -1.7}, "saddle_in_PBE0-D3(BJ)": {"imaginary_wavenumber_cm⁻¹": 260, "breaking": [{"bond": "C–H", "length_Å": 2.69, "order": 0.07}, {"bond": "Lu–O", "length_Å": 2.315, "order": 0.33}], "forming": [{"bond": "Lu–H", "length_Å": 2.001, "order": 0.67}], "moving_hydrogen's_intrinsic_charge_e": -0.45, "centre's_intrinsic_charge_e": 1.21, "atoms_Å": "Lu 0.000 0.000 0.000; C -1.112 3.165 -0.058; O -0.758 1.830 -0.004; H -1.667 3.467 0.839; H -1.750 3.373 -0.925; H -0.230 3.815 -0.133; C 3.334 -0.210 -0.248; O 1.959 -0.268 -0.113; H 3.687 0.823 -0.365; H 3.838 -0.632 0.631; H 3.672 -0.776 -1.125; C -1.224 -2.373 1.327; O -0.875 -1.275 1.723; H -0.659 -2.927 0.569; H -2.121 -2.847 1.749; H -0.985 -1.320 -1.136"}}, "rates": {"method": "Transition-state theory for this one path, with no tunnelling or recrossing. It's capped where the step or its reverse would outrun the collisions of hard spheres 5 Å across. It's the forward rate alone, in the high-pressure limit, so a small molecule at a reactor's pressure can be far slower, and a surface far faster. The rates aren't checked against measurements, and an error of 10 kJ/mol changes one 8-fold at 300 °C. The methods share their entropies, whose error can be tenfold too, and isn't in the spread.", "200 °C": {"log10_of_the_rate_per_s": {"ωB97M-V": -8.9, "PBE0-D3(BJ)": -10.1, "r²SCAN-D4": -10.4, "ωB97M(2)": -9.1, "CCSD(T)": -9.1}, "spread_across_methods_in_powers_of_ten": 1.5, "in_ωB97M-V": {"set_by": "the products' parting", "ΔH_kJ_per_mol": 248, "log10_of_the_prefactor_of_exp(−ΔH/RT)_per_s": 18.5}}, "300 °C": {"log10_of_the_rate_per_s": {"ωB97M-V": -4.0, "PBE0-D3(BJ)": -5.0, "r²SCAN-D4": -5.3, "ωB97M(2)": -4.2, "CCSD(T)": -4.2}, "spread_across_methods_in_powers_of_ten": 1.2, "in_ωB97M-V": {"set_by": "the products' parting", "ΔH_kJ_per_mol": 248, "log10_of_the_prefactor_of_exp(−ΔH/RT)_per_s": 18.6}}, "400 °C": {"log10_of_the_rate_per_s": {"ωB97M-V": -0.6, "PBE0-D3(BJ)": -1.5, "r²SCAN-D4": -1.7, "ωB97M(2)": -0.8, "CCSD(T)": -0.8}, "spread_across_methods_in_powers_of_ten": 1.1, "in_ωB97M-V": {"set_by": "the products' parting", "ΔH_kJ_per_mol": 247, "log10_of_the_prefactor_of_exp(−ΔH/RT)_per_s": 18.6}}}, "species": [{"species": "Lu(OMe)3", "name": "trimethoxolutetium", "formula": "C3H9LuO3", "spin": "singlet", "starts_relaxed": {"by the learned potential": 32, "by DFT, until clearly higher": 1}, "in_PBE0-D3(BJ)": {"bonds_to_the_centre": [{"ligand": "OMe", "count": 3, "distances_Å": {"Lu–O": 1.989}, "bond_order": 0.91, "relaxed_force_constant_N_per_m": 321, "ligand's_intrinsic_charge_e": -0.46}], "angles_degrees": {"O–Lu–O": [120]}, "centre's_charge_e": {"intrinsic": 1.39, "Bader": 2.22}, "dipole_moment_D": 0.06, "highest_filled_level_eV": -7.05, "orbital_gap_eV": 5.52, "zero_point_energy_kJ_per_mol": 321.7, "entropy_at_298_K_J_per_mol_K": 474, "strongest_harmonic_infrared_bands_[cm⁻¹,km/mol]": [[194, 87], [445, 224], [1208, 1311], [2981, 458], [3038, 334]], "atoms_Å": "Lu 0.000 0.000 0.000; C -1.492 3.022 0.088; O -0.880 1.783 0.042; H -2.254 3.064 0.877; H -1.991 3.256 -0.861; H -0.768 3.822 0.284; C 3.259 -0.233 -0.833; O 1.920 -0.146 -0.498; H 3.745 0.750 -0.809; H 3.803 -0.889 -0.142; H 3.391 -0.641 -1.843; C -1.724 -2.776 0.830; O -1.029 -1.630 0.490; H -2.047 -2.751 1.878; H -2.625 -2.896 0.214; H -1.110 -3.676 0.695"}}, {"species": "LuH(OMe)2", "name": "hydridodimethoxolutetium", "formula": "C2H7LuO2", "spin": "singlet", "starts_relaxed": {"by the learned potential": 32, "by DFT, until clearly higher": 1}, "in_PBE0-D3(BJ)": {"bonds_to_the_centre": [{"ligand": "H", "count": 1, "distances_Å": {"Lu–H": 1.968}, "bond_order": 0.76, "relaxed_force_constant_N_per_m": 117, "ligand's_intrinsic_charge_e": -0.45}, {"ligand": "OMe", "count": 2, "distances_Å": {"Lu–O": 1.971}, "bond_order": 0.96, "relaxed_force_constant_N_per_m": 326, "ligand's_intrinsic_charge_e": -0.43}], "angles_degrees": {"H–Lu–O": [116], "O–Lu–O": [122]}, "centre's_charge_e": {"intrinsic": 1.31, "Bader": 2.11}, "dipole_moment_D": 2.7, "highest_filled_level_eV": -6.86, "orbital_gap_eV": 5.23, "zero_point_energy_kJ_per_mol": 226.9, "entropy_at_298_K_J_per_mol_K": 417, "strongest_harmonic_infrared_bands_[cm⁻¹,km/mol]": [[507, 258], [1202, 619], [1228, 261], [1463, 300], [2993, 258]], "atoms_Å": "Lu 0.000 0.000 0.000; H -0.059 1.944 -0.303; C 2.997 -1.482 0.231; O 1.791 -0.799 0.202; H 3.497 -1.443 -0.744; H 3.679 -1.045 0.970; H 2.854 -2.538 0.490; C -2.466 -1.882 -1.263; O -1.525 -1.038 -0.696; H -3.347 -1.979 -0.618; H -2.808 -1.499 -2.232; H -2.059 -2.887 -1.425"}}, {"species": "HCHO", "name": "formaldehyde", "formula": "CH2O", "smiles": "C=O", "spin": "singlet"}], "run_times": ["search over shapes, conformers and spins, with the learned potential OrbMol-v2, 3 runs (4 to 16 atoms): 12 to 62 s each on 4 vCPUs (AMD EPYC, Intel Xeon).", "PBE0-D3(BJ) relaxations and vibrations, in the DFT code, 2 runs (12 to 16 atoms): 159 to 203 s each on 8 vCPUs (AMD EPYC).", "single points in four functionals, with PBE0's charges and bond orders, in the DFT code, 3 runs (12 to 16 atoms): 98 to 144 s each on 8 vCPUs (AMD EPYC, Intel Xeon).", "PBE0-D3(BJ) relaxations and vibrations, in the DFT code (4 atoms): 8 s on 4 vCPUs (AMD EPYC).", "single points in four functionals, with PBE0's charges and bond orders, in the DFT code (4 atoms): 11 s on 4 vCPUs (AMD EPYC).", "PBE0 single points without and with spin–orbit coupling, in the DFT code, 2 runs (16 atoms): 24 to 28 s each on 8 vCPUs (AMD EPYC).", "CCSD(T) in a triple-zeta basis, and MP2 in a quadruple-zeta one, in the DFT code, 3 runs (12 to 16 atoms): 104 to 618 s each on 16 vCPUs (AMD EPYC, Intel Xeon).", "PBE0 single points without and with spin–orbit coupling, in the DFT code, 2 runs (4 to 12 atoms): 3 to 24 s each on 4 vCPUs (AMD EPYC).", "CCSD(T) in a triple-zeta basis, and MP2 in a quadruple-zeta one, in the DFT code (4 atoms): 4 s on 4 vCPUs (AMD EPYC).", "search for the saddle point, with the learned potential OrbMol-v2 (16 atoms): 279 s on 4 vCPUs (AMD EPYC).", "PBE0-D3(BJ) saddle search and vibrations, in the DFT code (16 atoms): 613 s on 8 vCPUs (AMD EPYC)."]}